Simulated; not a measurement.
{"formula": "Nb2Ni3Rh3", "space_group": "Pmmm", "property": "electric field gradients and quadrupole couplings", "method": {"name": "r²SCAN", "program": "our DFT code", "known_error": "In our tests on 74 crystals, 83 quadrupole couplings of various elements lay typically 10% from the measured ones, and within 25% four times in five, though small ones can be far off."}, "notes": ["The gradients are for atoms at rest. Vzz is the tensor's principal value of largest size. A coupling is the size of eQVzz/h, for the isotope's tabulated quadrupole moment Q (Stone, IAEA, INDC(NDS)-0833, 2021). A site's number counts its element's sites in the structure's order."], "caution": "Some of these results are doubtful; see the notes after them.", "structure": {"cell": {"a": 3.794, "b": 3.802, "c": 7.39}, "sites": [["Nb", "2q", 0, 0, 0.2475], ["Ni", "1e", 0, 0.5, 0], ["Ni", "2t", 0.5, 0.5, 0.2466], ["Rh", "1b", 0.5, 0, 0], ["Rh", "1d", 0.5, 0, 0.5], ["Rh", "1g", 0, 0.5, 0.5]], "relaxed_in": "r²SCAN", "starting_structure": "a calculated one from the Alexandria database"}, "values": {"sites": {"Nb": {"Vzz_1e21_V_per_m2": 0.41, "asymmetry": 0.48, "Vzz_axis": "along b", "isotope": "93Nb", "quadrupole_coupling_size_MHz": 3.19, "highest_NQR_line_MHz": 0.522}, "Ni1": {"Vzz_1e21_V_per_m2": -3.02, "asymmetry": 0.15, "isotope": "61Ni", "quadrupole_coupling_size_MHz": 11.8, "highest_NQR_line_MHz": 5.93}, "Ni2": {"Vzz_1e21_V_per_m2": -2.58, "asymmetry": 0.06, "isotope": "61Ni", "quadrupole_coupling_size_MHz": 10.1, "highest_NQR_line_MHz": 5.06}, "Rh1": {"Vzz_1e21_V_per_m2": -6.27, "asymmetry": 0.05}, "Rh2": {"Vzz_1e21_V_per_m2": -5.61, "asymmetry": 0.61}, "Rh3": {"Vzz_1e21_V_per_m2": -5.52, "asymmetry": 0.78}}}, "ground_state": {"method": "r²SCAN", "program": "our DFT code", "energy_above_hull_meV_per_atom": 9, "magnetic_order": "none"}, "notes_on_the_results": {"notes": ["At Nb, a coarser mesh of k-points changes the gradient by 12%.", "By Löwdin's projections, Nb's d orbitals hold 4.23 electrons, and dxy + dx²−y² − (dxz + dyz)/2 − dz² is −0.01, with z along the axis of Vzz. These counts move charge from anions to cations, so they compare only between sites with like neighbours, and to about 0.03 electron. A positive imbalance makes Vzz more positive, but uneven p orbitals, which aren't counted, often outweigh it.", "The gradient at Ni1 and Ni2 is less sure than the known error says. In our repeats of gradients over 0.3 × 10²¹ V/m² that passed our other checks, our DFT code's and VASP's sizes differed by over a quarter at 17 of 48 sites of Ni and 12 of 44 of Ir, against 4% of all others.", "At Ni1, Ni2, Rh1, Rh2 and Rh3, a coarser mesh of k-points may change the gradient by up to a quarter, or by 0.04 × 10²¹ V/m² where it is small."]}, "run_times": {"this_property": ["Our DFT code, r²SCAN single point with electric field gradients, 2 runs (8 atoms): 20 s (1,764 k-points) and 29 s (3,600 k-points) on 16 vCPUs (AMD EPYC).", "Our DFT code, r²SCAN single point (8 atoms, 810 k-points): 43 s on 4 vCPUs (AMD EPYC).", "Together these used 16 vCPU-minutes."]}}